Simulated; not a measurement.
{"subject": "Segregation of H to the coincidence interface of Ru(0001) with Ta-terminated WC-type TaN(0001)", "series": ["Guests at the coincidence interface of Ru(0001) with Ta-terminated WC-type TaN(0001), in which the guest changes", "H at the interfaces of Ru (hcp), in which the other material or the faces that meet changes"], "method": "Plane-wave PAW r²SCAN, at a cutoff of 510 eV, with no spin–orbit coupling, zero-point energy or entropy. The periodic cell has 187 sites and one guest for every 1.01 nm² of the interface, 10.8 Å from its images. Its size is fixed, and its second interface, whose atoms are held, is 13.0 Å away across the Ru. The learned potential PET-MAD proposed forms at the interface from 72 starts. r²SCAN relaxed 7 of those forms, mostly the likeliest to be lowest. The perfect crystal, in a cell of 96 sites, was searched likewise. The starts had the guest both on sites and in holes, and an atom that it replaces goes to the perfect crystal. A guest beside a vacancy wasn't tried, and a large one may lie lower there. Nor was it tried on the sites of the TaN or inside that, where it may lie lower. Relaxations ran to 0.015 eV/Å, looser than the program's default, on 4 k-points with a Gaussian smearing of 0.25 eV. Each energy is a single point on 25 k-points, at a smearing of 0.15 eV, with a search for lower electronic states, extrapolated to no smearing. In those the program solves a few k-points and interpolates to the rest, which isn't its default, and the search's trials take a coarser mesh. The other cells' meshes are about as dense. The other methods are such single points on r²SCAN's lowest structures, scaled to their own volume of Ru: PBEsol (480 eV, lengths × 0.9954) and RPBE (480 eV, lengths × 1.0116). Neighbours are an element's atoms up to 1.25 times as far as its nearest. A segregation energy is a form's energy less that of the guest's lowest form in the perfect crystal, so a negative one means that the interface binds it. Whether the guest would dissolve or precipitate isn't tested.", "known_errors": "In our tests on 6 cases at interfaces, twice the area moved the lowest segregation energy by 0.04 eV on average (8% of the mean size, and at most 0.11 eV), and the change in the work of separation by 0.07 eV on average (8% of the mean size, and at most 0.18 eV). Harder searches on other potentials found a form over 0.05 eV lower, in the bulk or at the interface, in none of 20 random cases, and on the faces in 4 of 20. None of those tests had a compound wire or SiO2. ", "lab_check": "Too few measurements could be compared to pass or fail our segregation energies at interfaces. Against the only one, a loosely measured enthalpy at Al's interface with Al₂O₃, r²SCAN bound the guest too weakly, by 57% of the measured size.", "clean_interface": {"method": "r²SCAN", "surface_cells_of_wire_and_partner": [16, 13], "angle_between_their_shortest_lattice_vectors_deg": 13.9, "wire_strain_percent": 0, "partner_principal_strains_percent": [2.2, 2.2], "wire_thickness_A": 13.0, "partner_thickness_A": 10.9, "wire_atoms_in_a_full_layer": 16, "wire_atoms_added_at_the_interface": 0, "wires_outer_layers": [{"atoms": 16, "spacing_from_the_partners_first_layer_A": 2.29}], "pairs_across_the_interface": {"Ru-N": {"shortest_A": 3.73}, "Ru-Ta": {"shortest_A": 2.5, "within_3.79_A": {"pairs_per_nm2": 53.3, "mean_A": 3.03}}}, "work_of_separation_J_m2": 5.61, "work_of_parting_one_layer_within_the_wire_J_m2": 4.87, "found_by": "learned potentials' searches over translations and the number of the wire's atoms, with the lowest forms relaxed in r²SCAN. The orientation and termination were chosen, and the interface was kept sharp."}, "in_the_perfect_crystal": [{"form": "interstitial", "r²SCAN": {"nearest_site_of_the_clean_cell_A": 1.89, "guest_to_neighbours_A": {"Ru": [1.93, 1.93, 1.93, 1.93, 1.93, 1.93]}, "guest_Voronoi_volume_A3": 7.2, "largest_move_of_the_host_A": 0.04, "guest_Bader_charge_e": -0.23}}, {"form": "interstitial", "r²SCAN": {"nearest_site_of_the_clean_cell_A": 1.63, "guest_to_neighbours_A": {"Ru": [1.73, 1.73, 1.74, 1.74]}, "guest_Voronoi_volume_A3": 8.0, "largest_move_of_the_host_A": 0.1, "guest_Bader_charge_e": -0.28, "above_the_lowest_eV": 0.48}}], "at_the_interface": [{"form": "interstitial, 0.8 Å from the plane, towards the TaN", "such_places_per_nm2": 0.99, "r²SCAN": {"nearest_site_of_the_clean_cell_A": 1.84, "guest_to_neighbours_A": {"Ta": [1.89, 1.89, 1.89], "N": [2.54, 2.54, 2.54], "Ru": [2.56, 2.56, 2.56]}, "guest_Voronoi_volume_A3": 10.0, "largest_move_of_the_host_A": 0.06, "guest_Bader_charge_e": -0.59, "segregation_energy_eV": -0.55}}, {"form": "interstitial, 0.2 Å from the plane, towards the TaN", "such_places_per_nm2": 2.96, "r²SCAN": {"nearest_site_of_the_clean_cell_A": 1.85, "guest_to_neighbours_A": {"Ru": [1.92, 2.16, 2.26], "Ta": [1.98, 1.98, 1.99]}, "guest_Voronoi_volume_A3": 8.7, "largest_move_of_the_host_A": 0.07, "guest_Bader_charge_e": -0.55, "segregation_energy_eV": -0.36}}, {"form": "interstitial, 0.4 Å from the plane, towards the TaN", "such_places_per_nm2": 2.96, "r²SCAN": {"nearest_site_of_the_clean_cell_A": 1.88, "guest_to_neighbours_A": {"Ta": [1.94, 1.94, 1.95], "Ru": [2.01, 2.27]}, "guest_Voronoi_volume_A3": 9.4, "largest_move_of_the_host_A": 0.06, "guest_Bader_charge_e": -0.59, "segregation_energy_eV": -0.35}}, {"form": "interstitial, 0.5 Å from the plane, towards the TaN", "such_places_per_nm2": 2.96, "r²SCAN": {"nearest_site_of_the_clean_cell_A": 1.77, "guest_to_neighbours_A": {"Ru": [1.89], "Ta": [1.9, 1.92, 1.95]}, "guest_Voronoi_volume_A3": 9.6, "largest_move_of_the_host_A": 0.13, "guest_Bader_charge_e": -0.61, "segregation_energy_eV": -0.26}}, {"form": "interstitial, 0.5 Å from the plane, towards the TaN", "such_places_per_nm2": 2.96, "r²SCAN": {"nearest_site_of_the_clean_cell_A": 1.7, "guest_to_neighbours_A": {"Ru": [1.82], "Ta": [1.89, 1.9, 1.93]}, "guest_Voronoi_volume_A3": 9.4, "largest_move_of_the_host_A": 0.12, "guest_Bader_charge_e": -0.63, "segregation_energy_eV": -0.17}}, {"form": "interstitial, 2.0 Å from the plane", "such_places_per_nm2": 2.96, "r²SCAN": {"nearest_site_of_the_clean_cell_A": 1.83, "guest_to_neighbours_A": {"Ru": [1.9, 1.9, 1.9, 1.99, 2.02, 2.03]}, "guest_Voronoi_volume_A3": 7.5, "largest_move_of_the_host_A": 0.07, "guest_Bader_charge_e": -0.23, "segregation_energy_eV": -0.17}}], "lowest_form": {"segregation_energy_eV": {"r²SCAN": -0.55, "PBEsol": -0.43, "RPBE": -0.47}, "agreement": "The methods agree on the sign. In r²SCAN, PBEsol and RPBE the interface binds the guest. They span 0.12 eV, or 22% of the largest."}, "cohesion": {"method": "The cell is parted between its two materials by 13 Å of vacuum, with a dipole correction, and relaxed. The change in the work of separation is the guest's energy on the faces less that in its lowest form at the interface (Rice and Wang's measure), so a positive one strengthens it and a negative one embrittles it. This is ideal brittle parting, with no plasticity, and it matters only as far as the guest gathers there. r²SCAN relaxed 4 of the potential's forms on the faces. The two materials stay joined at the cell's second interface.", "lab_check": "This sort missed its lab check, of the sign of a guest's effect on adhesion. With the guest in the lowest form that counted on either face, r²SCAN (in some cases r²SCAN+rVV10) had the right sign in 12 of 13 cases where it lowers a measured adhesion, and in 6 of 11 where it raises one (3 of 11 before we found values on oxides' faces unsound, and stopped counting them). With the guest kept on the wire's face those were 9 of 13 and 9 of 11. Most of the measurements are loose, and a bare face can be far more reactive than a real one.", "doubts": ["Some of these results are doubtful; see the notes after them."], "with_the_guest_on_the_face_of_the_wire": {"form": "added, 1.1 Å beyond the outermost plane of the face of Ru", "r²SCAN": {"guest_to_neighbours_A": {"Ru": [1.9, 1.9, 1.9]}, "largest_move_of_the_host_A": 0.02, "guest_Bader_charge_e": -0.29, "change_in_work_function_eV": 0.01, "segregation_energy_eV": -0.97}, "change_in_work_of_separation_eV_per_guest": {"r²SCAN": -0.41, "PBEsol": -0.49, "RPBE": -0.42}, "at_this_coverage": {"r²SCAN": {"J_m2": -0.06, "percent_of_the_clean_work": -1.2}}, "agreement": "The methods agree on the sign. In r²SCAN, PBEsol and RPBE it lowers the work of this parting, which isn't the easiest. They span 0.08 eV, or 16% of the largest."}, "with_the_guest_on_the_face_of_the_other_material": {"form": "added, 1.0 Å beyond the outermost plane of the face of TaN", "r²SCAN": {"guest_to_neighbours_A": {"Ta": [2.0, 2.0, 2.0]}, "largest_move_of_the_host_A": 0.02, "guest_Bader_charge_e": -0.7, "change_in_work_function_eV": -0.01, "segregation_energy_eV": -1.79}, "change_in_work_of_separation_eV_per_guest": {"r²SCAN": -1.24, "PBEsol": -1.21, "RPBE": -1.2}, "at_this_coverage": {"r²SCAN": {"J_m2": -0.2, "percent_of_the_clean_work": -3.5}}, "agreement": "The methods agree on the sign. In r²SCAN, PBEsol and RPBE it lowers the work of separation of the interface. They span 0.04 eV, or 3% of the largest."}, "notes_on_the_results": {"doubts": ["In r²SCAN, on the faces, the cell without the guest is magnetic, which may be an artefact.", "The clean Ru parts more easily within itself, so this isn't where the joint would break, and its own atoms may also gain by staying on the other face."]}}, "structure": {"about": "The lowest form at the interface, relaxed in r²SCAN, in Å, from the guest outwards. The interface is normal to z.", "cell": [[10.817, 0.0, 0.0], [-5.409, 9.368, 0.0], [-5.409, 3.123, 23.869]], "atoms": "H 0.00 0.00 0.00; Ta -1.80 0.43 0.39; Ta 0.53 -1.77 0.39; Ta 1.27 1.34 0.39; N -1.24 -1.23 1.85; N -0.45 1.69 1.85; N 1.68 -0.46 1.85; Ru -1.27 0.85 -2.05; Ru 1.38 0.68 -2.05; Ru -0.10 -1.53 -2.05; Ta -2.43 -2.44 0.38; Ta 3.33 -0.89 0.38; Ta -0.90 3.33 0.38; Ru 0.10 3.12 -1.93; Ru -2.75 -1.49 -1.93; Ru 2.66 -1.65 -1.93; Ta 0.42 -1.68 3.26; Ta -1.67 0.47 3.26; Ta 1.24 1.21 3.26; N 0.86 -3.38 1.86; N 2.50 2.43 1.86; N -3.35 0.95 1.86; Ru 0.00 0.00 -4.13; Ru -3.95 0.85 -1.86; Ru 2.72 3.00 -1.86; Ru 1.24 -3.86 -1.86; Ru -2.65 3.19 -1.87; Ru -1.43 -3.90 -1.87; Ru 4.09 0.70 -1.87; Ta 4.17 1.98 0.40; Ta -3.80 2.62 0.40; Ta -0.37 -4.60 0.40; Ta 2.54 -3.89 0.38; Ta 2.10 4.14 0.38; Ta -4.64 -0.26 0.38; Ta -2.49 -2.41 3.26; Ta 3.33 -0.95 3.26; Ta -0.84 3.36 3.26; Ru 1.39 2.31 -4.07; Ru -2.70 0.04 -4.08; Ru 1.31 -2.36 -4.07; Ru -1.33 2.38 -4.07; Ru 2.74 -0.04 -4.07; Ru -1.40 -2.35 -4.08; N -4.16 -1.93 1.84; N 3.75 -2.63 1.84; N 0.40 4.56 1.84; N -2.52 3.83 1.87; N -2.06 -4.10 1.87; N 4.58 0.27 1.87; N -1.24 -1.20 4.70; N 1.66 -0.47 4.70; N -0.42 1.68 4.70; Ta -4.58 -0.25 3.26; Ta 2.50 -3.84 3.26; Ta 2.08 4.09 3.26; Ta -3.75 2.64 3.27; N 0.84 -3.35 4.70; N -3.33 0.95 4.70; N 2.49 2.41 4.70; Ru 5.40 -1.61 -1.88; Ru 4.10 -3.89 -1.88; Ru 4.05 -2.35 -4.03; Ru -4.05 2.37 -4.03; Ru 4.08 2.32 -4.03; Ru -0.03 -4.70 -4.03; Ta 5.41 -3.12 0.40; Ta -1.66 0.47 6.14; Ta 0.42 -1.68 6.14; Ta 1.24 1.21 6.14; Ru -1.35 0.80 -6.19; Ru 1.37 0.77 -6.19; Ru -0.02 -1.57 -6.19; Ru -5.41 3.12 -1.86; N -5.41 3.12 1.89; N -2.50 3.84 4.70; N 3.75 -2.64 4.70; N -4.16 -1.93 4.70; N 0.41 4.56 4.70; Ru 2.68 -4.67 -4.02; Ru 5.44 0.01 -4.02; Ru 0.01 3.12 -6.17; Ru -2.71 -1.55 -6.17; Ru 2.70 -1.57 -6.17; Ta -2.49 -2.41 6.14; Ta 3.33 -0.95 6.14; Ta 5.41 -3.12 3.26; Ta -0.84 3.36 6.14; Ru 2.72 3.11 -6.15; Ru -4.05 0.80 -6.16; Ru 1.34 -3.91 -6.15; Ru -2.71 3.14 -6.16; Ru 4.07 0.77 -6.16; Ru -1.36 -3.92 -6.16; Ta -3.75 2.64 6.12; Ta 2.50 -3.84 6.13; Ta -4.57 -0.25 6.13; Ta 2.07 4.08 6.13; Ta -6.66 1.93 3.27; N -1.23 -1.23 7.57; N 1.68 -0.45 7.57; N -0.45 1.68 7.57; N -5.41 3.12 4.69; N -6.24 0.24 4.70; Ru 6.73 -3.88 -1.88; Ru 6.76 -2.34 -4.03; Ru 5.42 -4.69 -4.03; Ta -5.82 4.80 3.27; N 0.85 -3.37 7.53; N -3.35 0.95 7.53; N 2.50 2.43 7.53; Ru 5.41 -1.56 -6.15; Ru 4.05 -3.91 -6.15; Ru 0.00 0.00 -8.35; Ta 5.41 -3.12 6.14; Ru 1.35 2.33 -8.33; Ru -2.70 0.00 -8.33; Ru 1.35 -2.34 -8.33; Ru -1.36 2.35 -8.33; Ru -1.35 -2.35 -8.33; Ru 2.71 0.00 -8.33; Ru -5.41 3.12 -6.16; N -2.52 3.84 7.53; N 3.75 -2.63 7.56; N -4.15 -1.93 7.56; N 0.40 4.56 7.56; Ta 0.52 -1.72 9.02; Ta -1.75 0.41 9.02; Ta 1.23 1.32 9.02; Ta -6.66 1.93 6.12; Ru 4.06 -2.33 -8.29; Ru -4.05 2.35 -8.32; Ru 4.06 2.33 -8.32; Ru -0.01 -4.69 -8.32; Ta 3.35 -0.88 9.01; Ta -2.44 -2.46 9.01; Ta -0.91 3.34 9.01; Ta -5.82 4.81 6.12; N -5.41 3.12 7.50; N -6.23 0.27 7.53; Ru 2.69 -4.68 -8.31; Ru 5.43 0.01 -8.31; Ru 6.77 -3.91 -6.15; Ta -3.79 2.62 8.98; Ta -4.61 -0.25 9.02; Ru 8.11 -4.72 -4.02; N -7.49 5.28 4.70; Ru -1.36 0.78 -10.47; Ru 1.36 0.78 -10.47; Ru 0.00 -1.57 -10.47; Ru -2.69 -1.58 -10.42; Ru -0.02 3.12 -10.42; Ru 2.72 -1.54 -10.42; Ru 5.40 -4.69 -8.29; Ta -2.88 5.50 9.02; Ru 6.77 -2.35 -8.29; Ta 5.41 -3.12 9.01; Ru 2.71 3.09 -10.43; Ru -4.03 0.80 -10.43; Ru 1.32 -3.90 -10.43; Ru -2.72 3.16 -10.44; Ru -1.38 -3.94 -10.44; Ru 4.10 0.78 -10.44; Ta -6.65 1.98 8.98; Ru -0.10 -1.54 11.42; Ru -1.28 0.86 11.42; Ru 1.38 0.68 11.42; Ta -5.78 4.77 8.98; Ru 2.61 -1.66 11.28; Ru 0.13 3.09 11.28; Ru -2.74 -1.43 11.28; Ru 4.02 -3.88 -10.37; Ru 5.45 -1.54 -10.37; N -7.47 5.27 7.53; Ru -4.00 0.88 11.27; Ru -2.68 3.15 11.28; Ru -5.41 3.12 -10.46; Ru 8.11 -4.71 -8.31; Ru -1.32 5.44 11.25; Ru -5.45 -1.58 11.25; Ru -5.41 3.12 11.26; Ru 6.76 -3.95 -10.37; Ru -6.75 0.75 11.28; Ru -4.17 5.46 11.27; Ta -8.73 4.12 9.02; Ru -8.06 3.03 11.27; Ru -6.79 5.48 11.28; Ru -9.46 5.51 11.25"}, "run_times": ["relaxations with the learned potential PET-MAD, which propose the guest's sites, 3 runs (96 to 187 atoms): 67 to 582 s each on 16 vCPUs (AMD EPYC).", "r²SCAN relaxation, 4 runs (96 to 97 atoms): 80 to 217 s each on 8 vCPUs (AMD EPYC).", "r²SCAN single point, with a search for lower electronic states, in the DFT code, 3 runs (96 to 97 atoms): 664 to 956 s each on 8 vCPUs (AMD EPYC).", "PBEsol stresses of the perfect crystal, for its lattice, in the DFT code (2 atoms): 13 s on 16 vCPUs (AMD EPYC).", "PBEsol single point, with a search for lower electronic states, in the DFT code, 2 runs (96 to 97 atoms): 562 to 578 s each on 8 vCPUs (AMD EPYC).", "RPBE stresses of the perfect crystal, for its lattice, in the DFT code (2 atoms): 13 s on 16 vCPUs (AMD EPYC).", "RPBE single point, with a search for lower electronic states, in the DFT code, 2 runs (96 to 97 atoms): 537 to 588 s each on 8 vCPUs (AMD EPYC, Intel Xeon).", "r²SCAN relaxation, 12 runs (187 to 188 atoms): 483 to 1,598 s each on 16 vCPUs (AMD EPYC, Intel Xeon).", "r²SCAN single point, with a search for lower electronic states, in the DFT code (187 atoms): 2,595 s on 16 vCPUs (AMD EPYC).", "r²SCAN single point, with a search for lower electronic states, in the DFT code, 10 runs (187 to 188 atoms): 87 to 308 s each on one H200.", "PBEsol single point, with a search for lower electronic states, in the DFT code, 5 runs (187 to 188 atoms): 41 to 60 s each on one H200.", "RPBE single point, with a search for lower electronic states, in the DFT code, 5 runs (187 to 188 atoms): 46 to 81 s each on one H200.", "r²SCAN relaxation, 3 runs (187 to 188 atoms): 22 to 27 s each on one H200."]}